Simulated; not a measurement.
{"series": "Ru(EtCp)(dmpd)* + O* → Ru(cyclo[C(CHCH3)CHCHCHCH])(dmpd)* + OH* (dmpd is 2,4-dimethylpentadienyl, C7H11) (EtCp is ethylcyclopentadienyl, C7H9), on the clean faces of conductors", "what_changes": "the face", "about": "These values are gathered from the members' own records, and the series may have further members that aren't given here. A pair of members is compared in the methods that have both. The methods disagree on it if two put it in opposite orders, each by more than any stated margin, and it's otherwise too close to tell if one is within that margin. Signs are counted likewise. A percentage is null where the mean size is within the margin. Agreement between methods doesn't show that they're right.", "quantities": [{"quantity": "the reaction's energy, in eV", "methods_and_checks": ["Plane-wave PAW DFT. rev-vdW-DF2 made the structures and vibrations, from starts that learned potentials proposed, and r²SCAN+rVV10, optB88-vdW and RPBE are single points on those structures. optB88-vdW is close kin to rev-vdW-DF2, so their agreement shows little, and RPBE has no dispersion, so it binds large fragments too weakly. A star marks what is adsorbed. Each fragment is alone in its cell on a clean face, where a film that grows is crowded and rough. Energies are electronic, with no zero-point energy unless they say so. Against 9 binding energies of H, O and small molecules on Ru, Rh and Ir, derived from measurements, the mean absolute error was 0.33 eV (29% of the mean size) in rev-vdW-DF2, 0.49 (43%) in r²SCAN+rVV10, 0.33 (29%) in optB88-vdW and 0.29 (25%) in RPBE. In rev-vdW-DF2, all of them were too strong. RPBE's error is mostly that of NH₃ and two alkanes, which it binds too weakly or not at all. In rev-vdW-DF2, 7 differences between them of over 0.2 eV (0.61 on average) were 25% off, and 100% had the right sign. So rev-vdW-DF2 missed our pass mark (0.2 eV and 25%, with differences under 50% off and 85% right in sign). Trends between faces are barely tested. No measured case had a halogen, a precursor or a large ligand, or was on Mo or a compound. In all 26 whole reactions that were checked against tabulated enthalpies (of metal halides, carbonyls and RuO₄), all four methods put the way from the gaseous precursor to the film too far uphill, by a mean 1.6 to 1.9 eV a molecule (47% to 57% of the mean size). Their spread doesn't show this error, and how it's shared among the steps is unknown."], "members": [{"member": "Ru(0001)", "note": "Ru(EtCp)(dmpd)* is taken as it lands from the gas, with no full bond from its Ru to the slab. A form with one may be much lower, and may be the one in which it lands on another face. Ru(cyclo[C(CHCH3)CHCHCHCH])(dmpd)* has a ring that lies on the slab, and holds its Ru by only one carbon, so it's well on the way to splitting.", "rev-vdW-DF2": -2.05, "r²SCAN+rVV10": -2.21, "optB88-vdW": -1.78, "RPBE": -0.44}, {"member": "Ru(10-11)", "note": "Ru(EtCp)(dmpd)* is taken as it lands from the gas, with no full bond from its Ru to the slab. A form with one may be much lower, and may be the one in which it lands on another face. Ru(cyclo[C(CHCH3)CHCHCHCH])(dmpd)* has a ring that lies on the slab, and holds its Ru by only one carbon, so it's well on the way to splitting. ", "rev-vdW-DF2": -2.46, "r²SCAN+rVV10": -2.72, "optB88-vdW": -2.31, "RPBE": -1.23}], "agreement": {"margin": 0.05, "all methods but RPBE": {"on_each_member's_sign": {"agree": 2, "disagree": 0}, "on_each_pair's_order": {"agree": 1, "disagree": 0}}, "all methods": {"on_each_member's_sign": {"agree": 2, "disagree": 0}, "on_each_pair's_order": {"agree": 1, "disagree": 0}}, "r²SCAN+rVV10 against rev-vdW-DF2": {"on_each_member's_sign": {"agree": 2, "disagree": 0}, "on_each_pair's_order": {"agree": 1, "disagree": 0}, "mean_difference": -0.21, "mean_absolute_difference_as_percent_of_the_mean_size": 9.3, "mean_absolute_difference_in_changes_between_members_as_percent_of_their_mean_size": 24.4}, "optB88-vdW against rev-vdW-DF2": {"on_each_member's_sign": {"agree": 2, "disagree": 0}, "on_each_pair's_order": {"agree": 1, "disagree": 0}, "mean_difference": 0.21, "mean_absolute_difference_as_percent_of_the_mean_size": 9.3, "mean_absolute_difference_in_changes_between_members_as_percent_of_their_mean_size": 29.3}, "RPBE against rev-vdW-DF2": {"on_each_member's_sign": {"agree": 2, "disagree": 0}, "on_each_pair's_order": {"agree": 1, "disagree": 0}, "mean_difference": 1.42, "mean_absolute_difference_as_percent_of_the_mean_size": 63.0, "mean_absolute_difference_in_changes_between_members_as_percent_of_their_mean_size": 92.7}}}, {"quantity": "the barrier, as the rise from the reactants to the highest of them, the top and the products, in eV", "methods_and_checks": ["Plane-wave PAW DFT. rev-vdW-DF2 made the structures and vibrations, from starts that learned potentials proposed, and r²SCAN+rVV10, optB88-vdW and RPBE are single points on those structures. optB88-vdW is close kin to rev-vdW-DF2, so their agreement shows little, and RPBE has no dispersion, so it binds large fragments too weakly. A star marks what is adsorbed. Each fragment is alone in its cell on a clean face, where a film that grows is crowded and rough. Energies are electronic, with no zero-point energy unless they say so. Against 15 barriers of small molecules on Ru, Rh, Ir and NiAl, derived from measurements (three are those of functionals that match molecular beams, one of them RPBE), the mean absolute error was 0.41 eV (46% of the mean size) in rev-vdW-DF2, 0.50 (55%) in r²SCAN+rVV10, 0.35 (39%) in optB88-vdW and 0.16 (18%) in RPBE. On average rev-vdW-DF2 put the 7 from the gas 0.56 eV (77%) too low, the 5 splittings on the surface 0.29 eV (31%) too low and the 3 recombinations 0.28 eV (22%) too high. In rev-vdW-DF2, 29 differences between them of over 0.2 eV (0.87 on average) were 58% off, and 86% had the right sign. So rev-vdW-DF2 missed our pass mark (0.2 eV and 25%, with differences under 50% off and 85% right in sign). RPBE met it. Trends between faces are barely tested. No measured case had a halogen, a precursor or a large ligand, or was on Mo or a silicide. In all 26 whole reactions that were checked against tabulated enthalpies (of metal halides, carbonyls and RuO₄), all four methods put the way from the gaseous precursor to the film too far uphill, by a mean 1.6 to 1.9 eV a molecule (47% to 57% of the mean size). Their spread doesn't show this error, and how it's shared among the steps is unknown."], "members": [{"member": "Ru(0001)", "note": "On the lowest proposed path DFT found no saddle, and its products relaxed straight back to the reactants. The path may rise further, so the barrier is a lower bound for it. Ru(EtCp)(dmpd)* is taken as it lands from the gas, with no full bond from its Ru to the slab. A form with one may be much lower, and may be the one in which it lands on another face. Ru(cyclo[C(CHCH3)CHCHCHCH])(dmpd)* has a ring that lies on the slab, and holds its Ru by only one carbon, so it's well on the way to splitting.", "rev-vdW-DF2": 1.4, "r²SCAN+rVV10": 1.56, "optB88-vdW": 1.43, "RPBE": 1.4}, {"member": "Ru(10-11)", "note": "Ru(EtCp)(dmpd)* is taken as it lands from the gas, with no full bond from its Ru to the slab. A form with one may be much lower, and may be the one in which it lands on another face. Ru(cyclo[C(CHCH3)CHCHCHCH])(dmpd)* has a ring that lies on the slab, and holds its Ru by only one carbon, so it's well on the way to splitting. ", "rev-vdW-DF2": 1.54, "r²SCAN+rVV10": 1.66, "optB88-vdW": 1.54, "RPBE": 1.28}], "agreement": {"margin": 0.05, "all methods but RPBE": {"on_each_member's_sign": {"agree": 2, "disagree": 0}, "on_each_pair's_order": {"agree": 1, "disagree": 0}}, "all methods": {"on_each_member's_sign": {"agree": 2, "disagree": 0}, "on_each_pair's_order": {"agree": 0, "disagree": 1}}, "r²SCAN+rVV10 against rev-vdW-DF2": {"on_each_member's_sign": {"agree": 2, "disagree": 0}, "on_each_pair's_order": {"agree": 1, "disagree": 0}, "mean_difference": 0.14, "mean_absolute_difference_as_percent_of_the_mean_size": 9.5, "mean_absolute_difference_in_changes_between_members_as_percent_of_their_mean_size": 28.6}, "optB88-vdW against rev-vdW-DF2": {"on_each_member's_sign": {"agree": 2, "disagree": 0}, "on_each_pair's_order": {"agree": 1, "disagree": 0}, "mean_difference": 0.015, "mean_absolute_difference_as_percent_of_the_mean_size": 1.0, "mean_absolute_difference_in_changes_between_members_as_percent_of_their_mean_size": 21.4}, "RPBE against rev-vdW-DF2": {"on_each_member's_sign": {"agree": 2, "disagree": 0}, "on_each_pair's_order": {"agree": 0, "disagree": 1}, "mean_difference": -0.13, "mean_absolute_difference_as_percent_of_the_mean_size": 8.8, "mean_absolute_difference_in_changes_between_members_as_percent_of_their_mean_size": 185.7}}}]}